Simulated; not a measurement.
{"property": "core-level binding energies and their shifts (XPS)", "surface": "bare anatase TiO₂(101)", "species": "MoO2Cl2 (dichlorodioxomolybdenum), adsorbed whole. Its Mo is bonded to 1 O of the surface; 1 of its Cl is bonded to 1 Ti of the surface; 1 of its O is bonded to 1 Ti of the surface.", "structure_from": "r²SCAN+rVV10 in our DFT code relaxed it, after a search with a learned potential. It's the lowest structure found in which the adsorbate stays whole, and its reactions, which may lead lower, weren't searched for. In that functional it lies at -1.69 eV from the clean slab and the free adsorbate.", "series": ["Core levels after adsorption of compounds of Mo on bare anatase TiO₂(101), changing the ligands", "Core levels after adsorption of MoO2Cl2 on bare oxides, changing the oxide", "Core levels after adsorption of MoO2Cl2 on bare TiO₂ and SrTiO₃, changing the form and face"], "slab": "The slab was cut from the bulk crystal, with 4 corrugated layers, of which the lowest is held. Its back is bare and relaxed. Here its cell has 98 O, 48 Ti, Mo and 2 Cl in all, on 1.16 nm², which makes 0.86 of the added species per nm².", "definition": "A binding energy is the energy that takes one electron out of that atom's core shell, with the other electrons relaxed and the nuclei held, as in the main line of an X-ray photoelectron spectrum (XPS). It counts from the clean face's vacuum level, with the substrate's own lines held where they are on the clean face, as spectra are aligned in practice. A measured spectrum counts from the sample's Fermi level, and so lies several eV lower, so it's the distances between the lines here, the substrate's included, that compare with one. A shift is this line less the other, so that a positive one is a higher binding energy. Its initial-state part is the change in the depth of the shell's Kohn–Sham level without a hole, and its final-state part is the rest, which is negative where the hole is better screened. Satellites, multiplets and vibrations are left out.", "method": "Plane-wave PAW DFT in VASP 6.6.1, in r²SCAN, HSE06 and PBEsol, all on that one structure, with a cutoff of 450 eV, real-space projectors, Gaussian smearing of 0.05 eV, the Γ point, and the Coulomb kernel cut off across the vacuum. The PAW files are O, Ti_sv, Mo_sv and Cl_GW. Each energy is the difference of two self-consistent total energies, with and without the hole (ΔSCF). The hole is spherical and has no spin, and the rest of the core is frozen. The runs have no spin. The electron leaves the slab. Our own classical correction turns the thin slab, with a hole in every cell, into a thick solid with one hole. It treats the hole as a charge in a layered dielectric (after Komsa and Pasquarello, Phys. Rev. Lett. 110, 095505, 2013), whose permittivity is the slab's own answer to a field in r²SCAN. With a hole the bands' fillings are held, with few or no empty bands, so VASP's warnings of too few bands and of their order are expected. The energy is minimised until a step gains under 3 meV, or for at most 16 steps (twice, if those still gain over 30), in PBEsol from the ground state's orbitals, and then in each other functional from the last one's. That aims at the state which grows out of the ground state, though where the hole pulls an empty level down, electrons can drift into it. Charges are Bader's, from critic2, and count the hole's own. They're only a rough guide to a shift, since a hole makes its atom's basin swell, and the border between two atoms of one element moves easily. So a species' gain of Bader electrons overstates what the hole draws from the slab, most of all where its atom is bonded to the surface. A bond here is a distance within about 0.4 Å of the sum of two covalent radii.", "scale": "", "known_errors": "Our lab check was on OH, water and small molecules on oxides, half of them on TiO₂. r²SCAN missed 14 measured shifts between two lines of one element in one sample by 0.30 eV on average, or 11% of their mean size (HSE06 by 0.31 eV and PBEsol by 0.29 eV), and by 1.1 at most, and had the right sign in 14 of the 14 of 0.2 eV or more. It missed 4 distances between lines of unlike elements by 0.34 eV on average, or 0.16% (HSE06 by 0.26 eV and PBEsol by 0.53 eV), and by 0.5 at most. That met our own marks. It had no case like this one, with such a species on this sort of substrate, so these values' errors may be larger. A transition metal's own line in a compound is less sure: r²SCAN missed 6 measured shifts of Ti, Cr, Fe and Co between gases by 0.45 eV on average, or 18% (HSE06 by 0.30 eV). The scale of Mo and Ti is set in a metallic crystal, and carries over to other materials less well. On such scales r²SCAN's binding energies of gases were off from measurements by -0.1 to +0.1 eV for Sn, -1.2 to -0.3 eV for Ti, -1.1 to -0.3 eV for Cr, +0.3 to +0.4 eV for Fe and +0.2 to +0.9 eV for Co (at most 0.3%), and no other element was tested. A distance between such a line and another element's has that error too, and shifts between like compounds should be surer. On the molecules by which we chose the PAW files, r²SCAN's shifts differed on average from those of all-electron PySCF, whose whole core relaxes, by 0.17 eV for Mo (3%; 4 molecules; 0.04 eV in the final-state part alone), 0.09 eV for Cl (3%; 7 molecules; 0.03 eV in the final-state part alone), 0.03 eV for O (2%; 8 molecules; 0.05 eV in the final-state part alone) and 0.09 eV for Ti (3%; 3 molecules; 0.10 eV in the final-state part alone). In tests on a few insulators and semiconductors, a line moved by 0.03 eV on average and 0.16 at most with the holes twice as far apart, at the same coverage (21 holes, in PBEsol); by 0.03 eV on average and 0.10 at most with a thicker slab (9 holes, in PBEsol); by 0.01 eV on average and 0.08 at most with a finer k-mesh (15 holes, in PBEsol); by 0.03 eV on average and 0.13 at most with a cutoff of 600 eV and exact projectors (9 holes, in r²SCAN). Between our thin slabs of one compound, the distance of the substrate's own lines from each other varies by up to about 0.4 eV (0.7 in SrTiO₃). No shift of a surface species from a free molecule was checked against measurements, and such a one also has the error of the face's vacuum level. The lines are for this coverage, and include the field of the species in the other cells. In three PBEsol tests outside metals, a quarter of the coverage moved a line by 0.14 to 0.37 eV, or 14 to 27% of the species' change to the vacuum level. A line also depends on its structure: bonds 0.02 Å shorter moved one molecule's Hf 4f by 0.22 eV.", "doubts_on_the_structure": ["It counts as whole, but has 1 Mo–Cl bond stretched by over 18%, and so has gone part of the way to a reaction."], "substrate": {"about": "Its own lines are of a hole on one atom near the clean slab's middle, which is only 6 Å under its outermost atoms, moved by their initial-state shifts to the mean of that element's atoms there.", "binding_energy_eV": {"Ti 2p3/2": {"r²SCAN": 463.4, "HSE06": 463.7, "PBEsol": 462.98}, "O 1s": {"r²SCAN": 535.58, "HSE06": 535.64, "PBEsol": 535.67}}, "electronic_permittivity_in_the_slab's_middle_in_r²SCAN": 5.4, "change_of_the_vacuum_level_from_the_clean_face's_in_r²SCAN_eV": 0.52}, "lines": [{"line": "Mo 3d5/2", "atom": "Mo1", "which_is": "Mo in MoO2Cl2, bonded to 2 O and 2 Cl, and to O of the surface", "atoms_like_it_with_itself": 1, "bond_lengths_ang": {"O": [1.67, 1.75], "Cl": [2.26, 2.7], "surface O": [1.91]}, "height_over_the_clean_face's_outermost_heavy_atom_ang": 1.7, "doubt": "Its energy was slow to settle, probably as electrons drifted into a level that the hole pulls down. So every functional's value may include some or all of that transfer, and a measured line may be split, or lie higher. The functionals differ by over 1 eV, which is far more than usual.", "binding_energy_eV": {"r²SCAN": 238.0, "HSE06": 238.83, "PBEsol": 237.45}, "shifts": [{"from": "free MoO2Cl2's Mo bonded to 2 O and 2 Cl", "eV": {"r²SCAN": -1.61, "HSE06": -1.44, "PBEsol": -1.69}, "initial-state_part_in_r²SCAN_eV": 0.18, "final-state_part_in_r²SCAN_eV": -1.79}], "in_r²SCAN": {"bader_charge_without_and_with_the_hole_e": [2.58, 2.27], "species'_gain_of_bader_electrons_with_the_hole": 0.44, "correction_for_the_hole's_images_already_included_eV": 3.47}}, {"line": "Cl 2p3/2", "atom": "Cl2", "which_is": "Cl in MoO2Cl2, bonded to Mo, and to Ti of the surface", "atoms_like_it_with_itself": 1, "bond_lengths_ang": {"Mo": [2.7], "surface Ti": [2.46]}, "height_over_the_clean_face's_outermost_heavy_atom_ang": 1.7, "binding_energy_eV": {"r²SCAN": 203.68, "HSE06": 203.79, "PBEsol": 203.7}, "shifts": [{"from": "free MoO2Cl2's Cl bonded to Mo", "eV": {"r²SCAN": -2.86, "HSE06": -2.8, "PBEsol": -2.86}, "initial-state_part_in_r²SCAN_eV": -1.31, "final-state_part_in_r²SCAN_eV": -1.55}], "in_r²SCAN": {"bader_charge_without_and_with_the_hole_e": [-0.6, 0.05], "species'_gain_of_bader_electrons_with_the_hole": 0.25, "correction_for_the_hole's_images_already_included_eV": 3.45}}, {"line": "O 1s", "atom": "O3", "which_is": "O in MoO2Cl2, bonded to Mo, and to Ti of the surface", "atoms_like_it_with_itself": 1, "bond_lengths_ang": {"Mo": [1.75], "surface Ti": [2.17]}, "height_over_the_clean_face's_outermost_heavy_atom_ang": 1.1, "binding_energy_eV": {"r²SCAN": 536.3, "HSE06": 536.38, "PBEsol": 536.35}, "shifts": [{"from": "the substrate's own line", "eV": {"r²SCAN": 0.72, "HSE06": 0.73, "PBEsol": 0.68}, "initial-state_part_in_r²SCAN_eV": 0.56, "final-state_part_in_r²SCAN_eV": 0.16}, {"from": "free MoO2Cl2's O bonded to Mo", "eV": {"r²SCAN": -2.09, "HSE06": -2.06, "PBEsol": -2.11}, "initial-state_part_in_r²SCAN_eV": -0.46, "final-state_part_in_r²SCAN_eV": -1.63}], "in_r²SCAN": {"bader_charge_without_and_with_the_hole_e": [-0.94, -0.63], "species'_gain_of_bader_electrons_with_the_hole": 0.29, "correction_for_the_hole's_images_already_included_eV": 3.45}}, {"line": "Cl 2p3/2", "atom": "Cl4", "which_is": "Cl in MoO2Cl2, bonded to Mo", "atoms_like_it_with_itself": 1, "bond_lengths_ang": {"Mo": [2.26]}, "height_over_the_clean_face's_outermost_heavy_atom_ang": 3.1, "binding_energy_eV": {"r²SCAN": 204.39, "HSE06": 204.5, "PBEsol": 204.39}, "shifts": [{"from": "free MoO2Cl2's Cl bonded to Mo", "eV": {"r²SCAN": -2.15, "HSE06": -2.09, "PBEsol": -2.18}, "initial-state_part_in_r²SCAN_eV": -0.73, "final-state_part_in_r²SCAN_eV": -1.42}], "in_r²SCAN": {"bader_charge_without_and_with_the_hole_e": [-0.45, 0.14], "species'_gain_of_bader_electrons_with_the_hole": 0.27, "correction_for_the_hole's_images_already_included_eV": 3.64}}, {"line": "O 1s", "atom": "O5", "which_is": "O in MoO2Cl2, bonded to Mo", "atoms_like_it_with_itself": 1, "bond_lengths_ang": {"Mo": [1.67]}, "height_over_the_clean_face's_outermost_heavy_atom_ang": 2.7, "binding_energy_eV": {"r²SCAN": 536.68, "HSE06": 536.83, "PBEsol": 536.68}, "shifts": [{"from": "the substrate's own line", "eV": {"r²SCAN": 1.09, "HSE06": 1.18, "PBEsol": 1.01}, "initial-state_part_in_r²SCAN_eV": 0.89, "final-state_part_in_r²SCAN_eV": 0.2}, {"from": "free MoO2Cl2's O bonded to Mo", "eV": {"r²SCAN": -1.72, "HSE06": -1.61, "PBEsol": -1.79}, "initial-state_part_in_r²SCAN_eV": -0.13, "final-state_part_in_r²SCAN_eV": -1.59}], "in_r²SCAN": {"bader_charge_without_and_with_the_hole_e": [-0.72, -0.47], "species'_gain_of_bader_electrons_with_the_hole": 0.33, "correction_for_the_hole's_images_already_included_eV": 3.5}}, {"line": "Ti 2p3/2", "atom": "Ti6", "which_is": "surface Ti bonded to 5 O, and to O of the species", "atoms_like_it_with_itself": 1, "bond_lengths_ang": {"O": [1.81, 1.9, 1.96, 1.98, 2.07], "species O": [2.17]}, "height_over_the_clean_face's_outermost_heavy_atom_ang": -0.6, "binding_energy_eV": {"r²SCAN": 463.44, "HSE06": 463.73, "PBEsol": 463.02}, "shifts": [{"from": "the substrate's own line", "eV": {"r²SCAN": 0.05, "HSE06": 0.03, "PBEsol": 0.04}, "initial-state_part_in_r²SCAN_eV": -0.08, "final-state_part_in_r²SCAN_eV": 0.13}], "in_r²SCAN": {"bader_charge_without_and_with_the_hole_e": [2.31, 2.11], "correction_for_the_hole's_images_already_included_eV": 3.14}}, {"line": "O 1s", "atom": "O7", "which_is": "surface O bonded to 2 Ti, and to Mo of the species", "atoms_like_it_with_itself": 1, "bond_lengths_ang": {"Ti": [1.96, 2.06], "species Mo": [1.91]}, "height_over_the_clean_face's_outermost_heavy_atom_ang": 0.0, "binding_energy_eV": {"r²SCAN": 536.24, "HSE06": 536.33, "PBEsol": 536.3}, "shifts": [{"from": "the substrate's own line", "eV": {"r²SCAN": 0.65, "HSE06": 0.68, "PBEsol": 0.63}, "initial-state_part_in_r²SCAN_eV": 0.39, "final-state_part_in_r²SCAN_eV": 0.26}], "in_r²SCAN": {"bader_charge_without_and_with_the_hole_e": [-1.15, -0.75], "correction_for_the_hole's_images_already_included_eV": 3.32}}, {"line": "Ti 2p3/2", "atom": "Ti8", "which_is": "surface Ti bonded to 5 O, and to Cl of the species", "atoms_like_it_with_itself": 1, "bond_lengths_ang": {"O": [1.87, 1.93, 1.94, 1.96, 2.06], "species Cl": [2.46]}, "height_over_the_clean_face's_outermost_heavy_atom_ang": -0.7, "binding_energy_eV": {"r²SCAN": 463.55, "HSE06": 463.83, "PBEsol": 463.1}, "shifts": [{"from": "the substrate's own line", "eV": {"r²SCAN": 0.15, "HSE06": 0.14, "PBEsol": 0.12}, "initial-state_part_in_r²SCAN_eV": 0.19, "final-state_part_in_r²SCAN_eV": -0.04}], "in_r²SCAN": {"bader_charge_without_and_with_the_hole_e": [2.3, 2.07], "correction_for_the_hole's_images_already_included_eV": 3.19}}], "agreement_of_the_functionals": {"shifts_whose_sign_they_agree_on": 9, "shifts_whose_sign_they_disagree_on": 0, "other_shifts_within_0.1_eV_of_zero_in_one_or_more": 1, "their_mean_span": "0.10 eV, or 7% of the shifts' mean size"}, "clean_face's_top_atoms'_binding_energies_in_r²SCAN_eV": ["O bonded to 2 Ti, 0.0 Å deep: 535.58", "Ti bonded to 5 O, 0.9 Å deep: 463.26", "O bonded to 3 Ti, 0.6 Å deep: 535.92", "Ti bonded to 6 O, 1.4 Å deep: 463.46", "O bonded to 3 Ti, 1.4 Å deep: 535.66", "O bonded to 3 Ti, 2.4 Å deep: 536.18"], "structure": {"about": "In Å, with z along the outward normal. The atoms with lines are numbered, and the rest of the species and the slab's nearest atoms follow.", "cell_ang": [[11.325, 0.0, 0.0], [0.0, 10.247, 0.0], [0.0, 0.0, 26.0]], "atoms": ["Mo1 0.00 0.00 0.00", "Cl2 -0.78 -2.59 0.02", "O3 0.71 1.49 -0.59", "Cl4 1.60 -0.78 1.40", "O5 -1.26 0.50 0.97", "Ti6 0.90 2.78 -2.32", "O7 -0.75 -0.48 -1.69", "Ti8 -0.97 -2.39 -2.43", "O 0.90 4.44 -1.61", "O -1.04 -1.33 -3.96", "O 0.91 3.75 -3.95", "O -0.99 -4.21 -3.05", "O 0.93 -2.79 -2.45", "Ti -1.00 0.58 -3.32", "O -2.89 -2.79 -2.35", "O 2.80 2.30 -2.31", "O -1.03 2.34 -2.43", "O 0.90 0.94 -3.28", "Ti 0.93 5.54 -3.07", "O -2.89 0.85 -3.11", "Ti -2.90 -4.64 -3.09", "Ti 2.75 0.49 -3.16", "O 2.64 -0.68 -1.73"]}, "run_times": ["the ground state of a slab in VASP, in PBEsol and then r²SCAN and then HSE06, with its answer to a field (149 atoms): 4,254 s on 16 vCPUs (AMD EPYC).", "a core hole of a slab in VASP, in PBEsol and then r²SCAN and then HSE06, 8 runs (149 atoms): 2,169 to 3,213 s each on 16 vCPUs (AMD EPYC, Intel Xeon)."]}